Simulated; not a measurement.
{"formula": "Ca2NiZn", "space_group": "R3m", "property": "electric field gradients and quadrupole couplings", "method": {"name": "r²SCAN+rVV10", "program": "our DFT code", "known_error": "In our tests on 74 crystals, 83 quadrupole couplings of various elements lay typically 10% from the measured ones, and within 25% four times in five, though small ones can be far off."}, "notes": ["The gradients are for atoms at rest. Vzz is the tensor's principal value of largest size. A coupling is the size of eQVzz/h, for the isotope's tabulated quadrupole moment Q (Stone, IAEA, INDC(NDS)-0833, 2021). A site's number counts its element's sites in the structure's order.", "The gradient at Ni is less sure than the known error says. In our repeats of gradients over 0.3 × 10²¹ V/m² that passed our other checks, our DFT code's and VASP's sizes differed by over a quarter at 17 of 48 sites of Ni and 12 of 44 of Ir, against 4% of all others."], "caution": "Some of these results are doubtful; see the notes after them.", "values": {"sites": {"Ca1": {"Vzz_1e21_V_per_m2": -0.14, "asymmetry": 0.0, "isotope": "43Ca", "quadrupole_coupling_size_MHz": 0.141, "highest_NQR_line_MHz": 0.03}, "Ca2": {"Vzz_1e21_V_per_m2": -0.21, "asymmetry": 0.0, "isotope": "43Ca", "quadrupole_coupling_size_MHz": 0.203, "highest_NQR_line_MHz": 0.043}, "Ni": {"Vzz_1e21_V_per_m2": 1.87, "asymmetry": 0.0, "isotope": "61Ni", "quadrupole_coupling_size_MHz": 7.33, "highest_NQR_line_MHz": 3.67}, "Zn": {"Vzz_1e21_V_per_m2": 6.4, "asymmetry": 0.0, "Vzz_axis": "along c", "isotope": "67Zn", "quadrupole_coupling_size_MHz": 18.9, "highest_NQR_line_MHz": 5.66}}}, "structure": {"cell": {"a": 4.107, "c": 21.632}, "sites": [["Ca", "3a", 0, 0, 0], ["Ca", "3a", 0, 0, 0.1754], ["Ni", "3a", 0, 0, 0.4206], ["Zn", "3a", 0, 0, 0.7545]], "relaxed_in": "r²SCAN+rVV10", "starting_structure": "a calculated one from the Alexandria database"}, "ground_state": {"method": "r²SCAN+rVV10", "program": "our DFT code", "energy_above_hull_meV_per_atom": 15, "magnetic_order": "none"}, "notes_on_the_results": {"notes": ["At Ca1, Ca2 and Ni, a coarser mesh of k-points may change the gradient by up to a quarter, or by 0.04 × 10²¹ V/m² where it is small."]}, "run_times": {"this_property": ["Our DFT code, r²SCAN+rVV10 single point with electric field gradients, 2 runs (4 atoms): 28 s (4,000 k-points) and 56 s (10,800 k-points) on 16 vCPUs (Intel Xeon)."]}}